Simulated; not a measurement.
{"formula": "W3Mo4", "space_group": "I4/mmm", "property": "relaxed structure and formation energy", "method": {"name": "r²SCAN", "program": "dft", "known_error": "On alloys and other crystals with few anions or none in our tests, it missed measured formation enthalpies by 0.05 eV per atom and volumes by 1.5% on average. Its competing phases and elements may have used one too. Put on one zero, their energies agreed within 0.13 meV per atom in nine of ten, but about one magnetic run in fifty ended in another state."}, "notes": ["A learned potential took the relaxation's first steps, and DFT finished it. No distortion of lower symmetry was looked for, except any that an order of spins or orbitals brings, so the crystal may be unstable against one.", "The values with spin–orbit coupling rest on a further run, with no atom moved. All the others leave it out.", "The hull is built from a list of measured and predicted phases of these elements, in the same method. Most of those were relaxed by a learned potential and then loosely by DFT, which in a few left the potential's cell as it was.", "In our tests the cohesive energies of 22 transition metals missed by 0.4 eV per atom on average, and a compound carries its elements' errors in proportion.", "The states at the Fermi level are averaged over about 0.1 eV.", "A label such as W1 counts that element's sites, in the structure's order.", "The formation energy is relative to bcc W and bcc Mo.", "Our list of phases has no other structure of this formula, so none was compared."], "values": {"formation_energy_eV_per_atom": 0.0, "energy_above_hull_meV_per_atom": 6, "cohesive_energy_eV_per_atom": 6.63, "band_gap_eV": 0.0, "states_at_fermi_level_per_eV_per_atom": 0.52, "unenhanced_sommerfeld_coefficient_mJ_per_K2_per_mol_of_atoms": 1.23, "density_g_per_cm3": 14.07, "volume_Å3_per_atom": 15.77, "magnetic_order": "none", "formation_energy_with_spin_orbit_eV_per_atom": 0.008, "band_gap_with_spin_orbit_eV": 0.0, "states_at_fermi_level_with_spin_orbit_per_eV_per_atom": 0.52, "dimensions_of_bonding": 3, "is_polar": false, "nearest_neighbours_Å": {"Mo–Mo": 2.73, "W–Mo": 2.74}, "neighbours": {"W1": "10 Mo (8 at 2.74 and 2 at 3.16 Å) and 4 W at 3.16 Å", "W2": "6 Mo (4 at 2.74, 1 at 3.16 and 1 at 3.17 Å) and 8 W (4 at 2.74 and 4 at 3.16 Å)", "Mo1": "8 Mo (4 at 2.73 and 4 at 3.16 Å) and 6 W (4 at 2.74, 1 at 3.16 and 1 at 3.17 Å)", "Mo2": "9 Mo (4 at 2.73 and 5 at 3.16 Å) and 5 W (4 at 2.74 and 1 at 3.16 Å)"}, "lowest_mixture_of_other_formulas": [{"formula": "WMo", "space_group": "Pm-3m", "share_of_atoms": 0.857, "formation_energy_eV_per_atom": -0.008, "structure_is_from": "OQMD"}, {"formula": "Mo", "share_of_atoms": 0.143}], "energy_above_that_mixture_meV_per_atom": 6}, "structure": {"cell": {"a": 3.159, "c": 22.124}, "sites": [["W", "2a", 0, 0, 0], ["W", "4e", 0, 0, 0.2859], ["Mo", "4e", 0, 0, 0.1426], ["Mo", "4e", 0, 0, 0.4286]], "relaxed_in": "r²SCAN", "before_relaxation": {"source": "a calculated one from the Alexandria database", "space_group": "I4/mmm", "cell": {"a": 3.174, "c": 22.225}, "sites": [["W", "2a", 0, 0, 0], ["W", "4e", 0, 0, 0.2859], ["Mo", "4e", 0, 0, 0.1426], ["Mo", "4e", 0, 0, 0.4286]]}}, "notes_on_the_results": {"notes": ["The relaxed crystal is itself among the listed phases, one from Alexandria.", "No lower state came from starting with parallel spins."]}, "run_times": {"relaxation_and_ground_state": ["The learned potential PET-MAD, first guess at the structure, which DFT may not use (7 atoms): 12 s on 4 vCPUs (Intel Xeon).", "r²SCAN single point, 5 runs (7 atoms): from 7 s (81 k-points, spin-polarised) to 14 s (1,024 k-points) on 4 vCPUs (AMD EPYC), summing to 50 s.", "r²SCAN relaxation (7 atoms, 324 k-points, 5 steps): 12 s on 4 vCPUs (AMD EPYC).", "r²SCAN single point with band energies (7 atoms, 400 k-points, bands at 198 k-points): 19 s on 4 vCPUs (AMD EPYC).", "r²SCAN single point with density of states (7 atoms, 243 k-points, 1,944-point k-mesh for the density of states): 12 s on 4 vCPUs (AMD EPYC).", "r²SCAN+SOC single point with density of states (7 atoms, 243 k-points, 1,944-point k-mesh for the density of states): 17 s on 16 vCPUs (AMD EPYC).", "Together these used 12 vCPU-minutes."]}}